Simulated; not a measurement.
{"formula": "MgF2", "space_group": "Pbcn", "property": "doping limits", "method": {"name": "r²SCAN supercells of the charged native defects, at one k-point, corrected for their size, and set against HSE06's band edges", "program": "VASP 6.6.1, with our DFT code for the band edges and the permittivity, and pydefect 0.10.1 for the correction", "known_error": "Where two crystals' limits differed by 0.75 eV or more, the one with the lower value had reached the higher measured carrier density in 26 of 26 p-type pairs, mostly against three oxides, and 36 of 47 n-type ones, and in wide gaps the limits can be too hopeful by 0.7 eV or more."}, "notes": ["The limits are from vacancies of Mg and F; interstitial Mg and F; the antisites F on Mg and Mg on F. Net charges are in brackets, with any spin. With its electrons paired, each is taken at its usual charges, or, if it has none, at growing charges of both signs, up to one that is too great for it, and beyond 4 only as far as its ions' full charges lead. Unpaired electrons are tried where one of those states has a level for them. A listed state needn't be the defect's stable one anywhere in the gap, and at a high charge may include carriers that the host traps beside it. The supercell has 96 atoms, and its images lie 10.7 Å apart. There, at one mean-value k-point, away from Γ, VASP relaxed 35 defect structures with PBEsol, and then, with r²SCAN, each defect's best at each charge that it held. A relaxation stops, often at its first step in the second functional, once it is predicted to gain under 4 meV more in the first or 8 meV in the second, and that gain is counted. One that runs out of steps may have up to 50 meV left. The size correction (after Kumagai and Oba) uses a static permittivity of 5.3 to 5.5 by axis.", "A limit is the Fermi level at which the first of these native defects costs nothing, and says nothing of whether a dopant dissolves or is shallow. The growth may be as rich in F as the element is at 0 K, and isn't limited by the hot gas.", "The remaining notes are on the crystal's structure and ground state.", "The gap of a halide in r²SCAN is typically 25 to 35% too narrow, by our tests."], "caution": "Some of these results are doubtful; see the notes after them.", "values": {"host_band_gap_eV": 9.66, "p_type_limit_above_valence_band_eV": -0.04, "n_type_limit_below_conduction_band_eV": 0.0, "growth_for_these_limits": "the best for each doping", "are_only_lower_bounds": true}, "structure": {"cell": {"a": 4.582, "b": 5.554, "c": 5.045}, "sites": [["Mg", "4c", 0, 0.1565, 0.25], ["F", "8d", 0.2297, 0.1151, 0.5822]], "relaxed_in": "r²SCAN", "starting_structure": "a calculated one from the Materials Cloud three-dimensional crystals database, as copied in the data set Massive Atomic Diversity"}, "ground_state": {"method": "r²SCAN", "program": "our DFT code", "energy_above_hull_meV_per_atom": 7, "magnetic_order": "none"}, "notes_on_the_results": {"notes": ["Aligned by the mean electrostatic potential, HSE06's valence-band top lies 1.11 eV below r²SCAN's, and its conduction-band bottom 0.31 eV above r²SCAN's, whose gap is 8.25 eV with the supercell's settings. The chemical potentials are bounded by the crystal's competing phases, calculated in our DFT code with r²SCAN at 0 K. Any lower form of its own formula is ignored.", "p-type limit: −0.04 eV, counted from the valence-band top into the gap, and so inside the band. Only with the Fermi level there would interstitial Mg (2+) cost nothing. In a gap this wide, the error in that edge leaves it open whether p-type doping is hindered. This is in the growth that favours p-type doping most, with chemical potentials, counted from the elements at 0 K, of −11.48 eV for Mg and 0.00 eV for F, in equilibrium with F₂.", "In that growth, with the Fermi level at the valence-band top, the formation energies, in the order in which the donors would pin it, are 0.09 eV for interstitial Mg (2+), 0.12 eV for the F vacancy (+), 0.56 eV for interstitial F (+), 2.28 eV for Mg on F (3+), 1.98 eV for F on Mg (+, spin 1), 7.19 eV for Mg on F (2+, spin 1/2), 8.93 eV for interstitial Mg (+, spin 1/2) and 13.37 eV for Mg on F (+). Interstitial Mg (2+) has 6 F at 1.92 to 1.95 Å.", "n-type limit: 0.00 eV, counted from the conduction-band bottom into the gap. With the Fermi level there, the Mg vacancy (2−) costs nothing. This is in the growth that favours n-type doping most, with chemical potentials, counted from the elements at 0 K, of 0.00 eV for Mg and −5.74 eV for F, in equilibrium with elemental Mg.", "In that growth, with the Fermi level at the conduction-band bottom, the formation energies, in the order in which the acceptors would pin it, are 0.00 eV for the Mg vacancy (2−), 0.35 eV for the F vacancy (−), 1.65 eV for F on Mg (3−), 0.97 eV for interstitial F (−), 6.68 eV for F on Mg (2−, spin 1/2), 6.65 eV for the Mg vacancy (−, spin 1/2) and 12.59 eV for F on Mg (−). Around the Mg vacancy (2−), its 6 nearest F (at first 1.96 to 2.02 Å away) move about 0.2 Å outwards.", "HSE06 often falls short in a gap this wide. DD-RSH-CAM, a hybrid whose exact exchange follows the crystal's screening in r²SCAN, puts the band edges 14.4 eV apart, by our DFT code and without spin–orbit coupling. With its edges in place of HSE06's, the same defects would give a p-type limit of 3.46 eV and an n-type limit of 1.19 eV. That can't be trusted across so large a difference, but the limits from HSE06 are probably too hopeful.", "F on Mg (3+) and F on Mg (2+) are left out, since each doesn't hold that charge here, and takes electrons from the valence band or from distant atoms. Mg on F (−) is left out, since it doesn't hold that charge here, and gives electrons to the conduction band or to distant atoms. Whether a defect holds a charge was tested only in PBEsol or r²SCAN, so a state that is left out might be held with the Fermi level between r²SCAN's band edge and HSE06's. Both limits lie beyond r²SCAN's own band edges, so such a state could pin the Fermi level sooner. A hole or an electron in a wide orbital that is made of a band's own states is taken to move with that band's edge from r²SCAN to HSE06. The formation energies above include that change, which is 0.31 eV for interstitial Mg (+, spin 1/2).", "A self-trapped hole in the perfect crystal, which isn't counted here, costs nothing with the Fermi level 1.80 eV above the valence-band top, so by this method it pins the Fermi level there first.", "The remaining notes are on the crystal's structure and ground state.", "The crystal lies 7 meV per atom above another structure of this formula, one from the Materials Project in space group P4_2/mnm."]}, "run_times": {"this_property": ["Our DFT code, r²SCAN single point (12 atoms, 72 k-points): 3 s on 4 vCPUs (AMD EPYC 9R05).", "Our DFT code, HSE06 single point with band energies (12 atoms, 54 k-points, bands at 1 k-point): 17 s on 16 vCPUs (AMD EPYC).", "Our DFT code, r²SCAN single point with band energies (12 atoms, 192 k-points, bands at 4 k-points): 9 s on 4 vCPUs (AMD EPYC).", "Our DFT code, r²SCAN DFPT Γ-point phonons, permittivity and Born charges with their ground state (12 atoms, 72 k-points, further k-points of its own for the field's response): 13 s on 16 vCPUs (AMD EPYC).", "pydefect, finite-size charge corrections, 51 runs: 2 to 4 s each on 4 vCPUs, summing to 2.4 min.", "Our DFT code, r²SCAN DFPT permittivity and Born charges with their ground state (12 atoms, 72 k-points, further k-points of its own for the field's response): 6 s on 16 vCPUs (AMD EPYC).", "Our DFT code, RPA@r²SCAN dielectric matrix at one q-point with its ground state (12 atoms, 4 k-points, 1,152 empty bands, 150 eV screening cutoff): 15 s on 16 vCPUs (AMD EPYC).", "Our DFT code, DD-RSH-CAM single point (12 atoms, 54 k-points): 18 s on 16 vCPUs (AMD EPYC).", "Our DFT code, DD-RSH-CAM's screened stand-in single point with band energies (12 atoms, 54 k-points, bands at 1 k-point): 25 s on 16 vCPUs (AMD EPYC).", "Its runs, timed or not, include those on the perfect crystal, and any on an element, but not those behind its hull of competing phases."]}}